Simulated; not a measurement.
{"formula": "Rb2KInBr4", "space_group": "P2/m", "property": "electric field gradients and quadrupole couplings", "method": {"name": "r²SCAN+rVV10", "program": "dft", "known_error": "In our tests on 74 crystals, 83 quadrupole couplings of various elements lay typically 10% from the measured ones, and within 25% four times in five, though small ones can be far off."}, "notes": ["The gradients are for atoms at rest. Vzz is the tensor's principal value of largest size. A coupling is the size of eQVzz/h, for the isotope's tabulated quadrupole moment Q (Stone, IAEA, INDC(NDS)-0833, 2021). A site's number counts its element's sites in the structure's order.", "Spin–orbit coupling is left out, which can move the gradients at and beside In. In our tests it moved some heavy elements' by next to nothing, and Bi's in Bi₂Se₃ by over half.", "The remaining notes are on the crystal's structure and ground state.", "The gap of a halide in r²SCAN+rVV10 is typically 25 to 35% too narrow, by our tests."], "caution": "Some of these results are doubtful; see the notes after them.", "values": {"sites": {"Rb1": {"Vzz_1e21_V_per_m2": -0.75, "asymmetry": 0.05, "isotope": "87Rb", "quadrupole_coupling_size_MHz": 2.43, "highest_NQR_line_MHz": 1.22}, "Rb2": {"Vzz_1e21_V_per_m2": -0.73, "asymmetry": 0.09, "isotope": "87Rb", "quadrupole_coupling_size_MHz": 2.34, "highest_NQR_line_MHz": 1.17}, "K": {"Vzz_1e21_V_per_m2": 0.34, "asymmetry": 0.03, "isotope": "39K", "quadrupole_coupling_size_MHz": 0.496, "highest_NQR_line_MHz": 0.248}, "In": {"Vzz_1e21_V_per_m2": 0.47, "asymmetry": 0.82, "isotope": "115In", "quadrupole_coupling_size_MHz": 8.73, "highest_NQR_line_MHz": 1.37}, "Br1": {"Vzz_1e21_V_per_m2": 2.56, "asymmetry": 0.04, "Vzz_axis": "along its bonds to In and Rb", "isotope": "79Br", "quadrupole_coupling_size_MHz": 19.1, "highest_NQR_line_MHz": 9.56}, "Br2": {"Vzz_1e21_V_per_m2": -2.45, "asymmetry": 0.16, "Vzz_axis": "along its bonds to K and Rb", "isotope": "79Br", "quadrupole_coupling_size_MHz": 18.3, "highest_NQR_line_MHz": 9.2}}}, "structure": {"cell": {"a": 8.177, "b": 4.74, "c": 8.237, "beta": 109.44}, "sites": [["Rb", "1a", 0, 0, 0], ["Rb", "1f", 0, 0.5, 0.5], ["K", "1e", 0.5, 0.5, 0], ["In", "1g", 0.5, 0, 0.5], ["Br", "2m", 0.2621, 0, 0.7558], ["Br", "2n", 0.2604, 0.5, 0.251]], "relaxed_in": "r²SCAN+rVV10", "starting_structure": "a calculated one from the Alexandria database"}, "ground_state": {"method": "r²SCAN+rVV10", "program": "dft", "energy_above_hull_meV_per_atom": 31, "magnetic_order": "none"}, "notes_on_the_results": {"notes": ["By Löwdin's projections, Br1's p orbital along the axis of Vzz holds 1.86 electrons, and the two across it 1.93 each on average; Br2's p orbital along the axis of Vzz holds 1.92 electrons, and the two across it 1.86 each on average. These counts move charge from anions to cations, so they compare only between sites with like neighbours, and to about 0.03 electron. In our tests an imbalance of under 0.2 electron followed the gradient poorly.", "Where the asymmetry is near 1, Vzz's sign and axis say little."]}, "run_times": {"this_property": ["r²SCAN+rVV10 single point with electric field gradients (8 atoms, 120 k-points): 20 s on 4 vCPUs (Intel Xeon).", "r²SCAN+rVV10 single point (8 atoms, 120 k-points): 34 s on 4 vCPUs (Intel Xeon).", "Together these used 3.6 vCPU-minutes."]}}